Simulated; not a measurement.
{"formula": "Ba3PuO6", "space_group": "P2_1/c", "property": "electric field gradients and quadrupole couplings", "method": {"name": "r²SCAN+U (U = 1 eV on Pu)", "program": "dft", "known_error": "In our tests on 74 crystals, none a known magnet or with a U, 83 quadrupole couplings lay typically 10% from the measured ones, but small ones can be far off, and in four salts with nearly degenerate d orbitals Fe's Mössbauer splittings were mostly 1.6 to 3 times too large."}, "notes": ["The gradients are for atoms at rest. Vzz is the tensor's principal value of largest size. A coupling is the size of eQVzz/h, for the isotope's tabulated quadrupole moment Q (Stone, IAEA, INDC(NDS)-0833, 2021). A site's number counts its element's sites in the structure's order.", "Spin–orbit coupling is left out, which can move the gradients at and beside Pu. In our tests it moved some heavy elements' by next to nothing, and Bi's in Bi₂Se₃ by over half.", "The gradients are those of the magnetic state, whose order, uneven filling of the orbitals or slight distortion can give a site a gradient or an asymmetry that the structure's symmetry forbids. Where it makes a site's atoms differ, the largest is given. An NQR line leaves out the hyperfine field of that order, which would split it.", "The remaining notes are on the crystal's structure and ground state.", "With spin–orbit coupling a gap in r²SCAN+U is usually too narrow, so it needn't be nearer the real one than the gap without.", "r²SCAN+U can choose the wrong magnetic order, or give one to a crystal that really has none."], "caution": "Some of these results are doubtful; see the notes after them.", "values": {"sites": {"Ba1": {"Vzz_1e21_V_per_m2": -6.03, "asymmetry": 0.69, "isotope": "137Ba", "quadrupole_coupling_size_MHz": 34.4, "highest_NQR_line_MHz": 18.5}, "Ba2": {"Vzz_1e21_V_per_m2": -9.28, "asymmetry": 0.54, "isotope": "137Ba", "quadrupole_coupling_size_MHz": 52.9, "highest_NQR_line_MHz": 27.7}, "Pu": {"Vzz_1e21_V_per_m2": null}, "O1": {"Vzz_1e21_V_per_m2": 3.06, "asymmetry": 0.46, "Vzz_axis": "towards a neighbouring Pu", "isotope": "17O", "quadrupole_coupling_size_MHz": 1.89, "highest_NQR_line_MHz": 0.547}, "O2": {"Vzz_1e21_V_per_m2": 3.09, "asymmetry": 0.81, "Vzz_axis": "towards a neighbouring Pu", "isotope": "17O", "quadrupole_coupling_size_MHz": 1.91, "highest_NQR_line_MHz": 0.523}, "O3": {"Vzz_1e21_V_per_m2": 2.93, "asymmetry": 0.17, "Vzz_axis": "towards a neighbouring Pu", "isotope": "17O", "quadrupole_coupling_size_MHz": 1.81, "highest_NQR_line_MHz": 0.541}}}, "structure": {"cell": {"a": 6.288, "b": 6.475, "c": 10.923, "beta": 124.79}, "sites": [["Ba", "2a", 0, 0, 0], ["Ba", "4e", 0.256, 0.0418, 0.7464], ["Pu", "2d", 0.5, 0, 0.5], ["O", "4e", 0.1788, 0.053, 0.2822], ["O", "4e", 0.2736, 0.672, 0.0408], ["O", "4e", 0.395, 0.239, 0.0677]], "relaxed_in": "r²SCAN+U (U = 1 eV on Pu)", "starting_structure": "a guess, made by putting other elements into another crystal's structure, and relaxing or resizing it with learned potentials"}, "ground_state": {"method": "r²SCAN+U", "program": "dft", "energy_above_hull_meV_per_atom": 0, "magnetic_order": "antiferromagnetic"}, "notes_on_the_results": {"notes": ["In 10²¹ V/m², Vzz comes out as +8.62 (asymmetry 0.31) at Pu. That isn't given as a value, since the f shell may be partly filled, and this calculation can't be relied on for which of its orbitals are filled.", "By Löwdin's projections, O1's p orbital along the axis of Vzz holds 1.53 electrons, and the two across it 1.65 each on average; O2's p orbital along the axis of Vzz holds 1.52 electrons, and the two across it 1.64 each on average; O3's p orbital along the axis of Vzz holds 1.53 electrons, and the two across it 1.65 each on average. These counts move charge from anions to cations, so they compare only between sites with like neighbours, and to about 0.03 electron. In our tests an imbalance of under 0.2 electron followed the gradient poorly.", "Where the asymmetry is near 1, Vzz's sign and axis say little.", "The remaining notes are on the crystal's structure and ground state.", "The ground state's moments on plutonium are the spins alone, without the orbital moments that spin–orbit coupling brings. The real moments on plutonium, and their order, may be quite different, or they may vanish.", "The electrons with a U may settle in several states, and this is the lowest that a search found in this cell.", "The ground state's band edges weren't searched for again with spin–orbit coupling, so its gap with that may be too wide."]}, "run_times": {"this_property": ["r²SCAN+U single point with electric field gradients (40 atoms, 54 k-points, spin-polarised): 67 s on 16 vCPUs (AMD EPYC).", "r²SCAN+U single point (40 atoms, 54 k-points, spin-polarised): 98 s on 16 vCPUs (AMD EPYC).", "Together these used 44 vCPU-minutes."]}}